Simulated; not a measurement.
{"formula": "BeTe", "space_group": "R-3m", "property": "Bader charges", "method": {"name": "r²SCAN+rVV10, with Bader's analysis of the density", "program": "our DFT code", "known_error": "In our tests on over 100 crystals, our DFT code's and VASP's mean charges of an element differed by 0.01 e in the median, and by about 0.3 e at most, in perchlorates, where our DFT code's match a calculation with all the electrons."}, "notes": ["A Bader charge is not an oxidation state: in a salt it's usually smaller, and in an alloy it also counts how the atoms share the space.", "Our own script averages the atoms' charges, and gives any maximum of the density on a bond between two like atoms of a non-metal or metalloid to those atoms.", "The values leave out spin–orbit coupling.", "The remaining notes are on the crystal's structure and ground state.", "The gap in r²SCAN+rVV10 is typically 20 to 30% too narrow, by our tests.", "With spin–orbit coupling a gap in r²SCAN+rVV10 is usually too narrow, so it needn't be nearer the real one than the gap without."], "values": {"mean_charges_e": {"Be": 1.56, "Te": -1.56}, "mean_basin_volumes_Å3": {"Be": 2.9, "Te": 47.1}}, "structure": {"cell": {"a": 3.949, "c": 22.663}, "sites": [["Be", "6c", 0, 0, 0.2024], ["Te", "6c", 0, 0, 0.0913]], "relaxed_in": "r²SCAN+rVV10", "starting_structure": "a calculated one from the Alexandria database"}, "ground_state": {"method": "r²SCAN+rVV10", "program": "our DFT code", "energy_above_hull_meV_per_atom": 127, "magnetic_order": "none"}, "notes_on_the_results": {"notes": ["The basins leave out 2% of the cell, where the density is under 0.001 electrons per bohr³.", "The remaining notes are on the crystal's structure and ground state.", "The crystal's relaxation began in space group P-3m1 with 12 atoms in the primitive cell, and ended within 0.03 Å of the higher symmetry of space group R-3m.", "The crystal lies 127 meV per atom above another structure of this formula, one from the Materials Project in space group F-43m."]}, "run_times": {"this_property": ["Our DFT code, r²SCAN+rVV10 single point with Bader charges (4 atoms, 400 k-points): 9 s on 4 vCPUs (AMD EPYC)."]}}